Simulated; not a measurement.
{"formula": "Mn2N", "space_group": "Pbcn", "property": "magnetocrystalline anisotropy and orbital moments", "method": {"name": "r²SCAN with spin–orbit coupling, in the projected form, by second variation, summed by tetrahedra, without the spins' canting", "program": "dft", "known_error": "On 20 ferromagnetic metals in our tests, given their measured structures and orders, it had the measured easy direction for 16 and the anisotropy constant within a factor of two for 10, but another order can reverse its sign. r²SCAN has no unique form for spins that can tilt. On 60 random magnets with small cells, in the DFT code but with smearing, older PAW data and coarser k-meshes, the spin–orbit part in its multicollinear form, which we trust less, differed from the projected form's by a median of 21%, and had the other sign for 6."}, "notes": ["The anisotropy is for 0 K, and includes the dipolar energy. We haven't tested the orbital moments against measurements.", "The remaining notes are on the crystal's structure and ground state.", "r²SCAN can give a metal moments that are too large, or that the real one lacks, and can choose the wrong order.", "r²SCAN's large moments on Mn made several metals' volumes over 5% too large in our tests."], "caution": "The crystal's structure or ground state is in some doubt; see the notes after the results.", "values": {"anisotropy_constant_MJ_per_m3": 0.73, "anisotropy_energy_meV_per_magnetic_atom": 0.076, "easy_axis": "[0 0.43 1]", "hard_axis": "[0 1 −0.58]", "direction_is_clear_of_the_k_point_error": true, "orbital_moments_μB": {"spins along [0 0.43 1]": {"Mn": 0.003}, "spins along a": {"Mn": 0.004}}}, "structure": {"cell": {"a": 4.64, "b": 5.755, "c": 4.985}, "sites": [["Mn", "8d", 0.2473, 0.1255, 0.0874], ["N", "4c", 0, 0.3705, 0.25]], "relaxed_in": "r²SCAN", "starting_structure": "a calculated one from the Materials Project"}, "ground_state": {"method": "r²SCAN", "program": "dft", "energy_above_hull_meV_per_atom": 38, "magnetic_order": "antiferromagnetic"}, "notes_on_the_results": {"notes": ["In the calculated order, spins are opposed in all of the Mn–Mn pairs at 2.81 Å and in 7/11 at 2.87 Å. The real crystal's pattern can be another.", "Spin–orbit coupling is added to the collinear state by second variation. In r²SCAN the spin moments within atomic spheres are Mn ±3.21 and ±3.08; N ±0.04 μB.", "The easiest direction is [0 0.43 1]. Spins along a cost 0.076 meV per magnetic atom more, and along [0 1 −0.58], the hardest, 0.134. The barrier between the first two is K = 0.73 MJ/m³. The order has less symmetry than the crystal, and these directions are for one of its domains.", "In meV per magnetic atom, the energy along a less that along [0 0.43 1] is made of +0.034 from spin–orbit coupling in second variation with smearing, +0.000 from removing the smearing and +0.042 from the dipolar fields between the atoms (without a sample's shape). Half the change in each element's spin–orbit energy is Mn +0.033, N +0.001. That splits what two elements cause together equally between them, and would add up to the first part if second order were exact.", "Orbital moments are means over a site's atoms, projected on orthogonalised (Löwdin) atomic orbitals, in second variation, and positive where parallel to the atom's spin.", "The dipolar part is summed over the spin density of the run without spin–orbit coupling. It leaves out each atom's field on itself, taking an atom to be all the points that lie nearest to it.", "In its projected form, r²SCAN sees the spin density only along the direction that is being tested, so a tilt of the spins away from that direction has no exchange field. Symmetry lets the spins cant when they lie along some of these directions. The projected form leaves out the energy of that canting, which can exceed the whole anisotropy, and reverse its sign.", "The finest k-mesh has 1,344 points. The directions' energies are summed on it by tetrahedra, which have no smearing but converge more slowly with the k-mesh. The density, the spin and orbital moments and the elements' shares have a Gaussian smearing of 0.1 eV. The PAW data and the cutoff, of 561 eV, are the defaults of the DFT code.", "The remaining notes are on the crystal's structure and ground state.", "Another structure of this formula, one built by analogy in space group P4_2/mnm, lies 33 meV per atom below the crystal.", "A non-collinear magnetic order, of which none was calculated, is likely to be lower.", "In its magnetic order, a distortion strains the crystal by up to 0.3% and shifts atoms by up to 0.04 Å, which is averaged out in the structure that is given."]}, "run_times": {"this_property": ["r²SCAN single point (24 atoms, 168 k-points, spin-polarised): 36 s on 8 vCPUs (Intel Xeon).", "NumPy and SciPy, dipolar sum over the spin density: 6 s on 8 vCPUs (Intel Xeon).", "r²SCAN single point with force-theorem magnetic anisotropy, continued from the converged state (24 atoms, 168 k-points, 1,344-point k-mesh for the non-self-consistent bands, spin-polarised): 11 min on 8 vCPUs (Intel Xeon).", "Together these used 96 vCPU-minutes."]}}